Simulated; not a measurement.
{"material": "Os(0001) on ZrO₂-ended BaZrO₃(001) (cubic perovskite structure)", "family": "metal films on oxides and halides", "design": {"metal": "Os(0001)", "substrate": "BaZrO3(001):ZrO2"}, "interface": "Os(0001) on ZrO₂-ended BaZrO₃(001) (cubic perovskite structure)", "metal_structure": "hcp", "model": "A clean film on a clean face, at 0 K. It is strained to a common cell with at least six of its atoms to a layer, and never to a smaller one or a multiple of that, even where the two lattices match, so it usually meets the face at many different sites. The work of adhesion is the work to part them, or twice the metal's surface energy if that is less. The contact angle follows from it by the Young–Dupré equation.", "method": "r²SCAN+rVV10 with PAW at 450 eV, in the DFT code. The learned potential PET-MAD searched for the face's reconstruction and the film's placing, and DFT relaxed the lowest that it found, with the ceramic's lower half held and the film's outer layers rigid. There is no dipole correction. Each material's crystal and surface energy, and an insulator's band edges, were calculated once beforehand, and aren't among this design's timed runs.", "check_against_measurements": {"summary": "The work of adhesion was compared with published wetting, mostly read at second hand (Harding 1970, Ogino 1973, Li 1992, Gladkikh 2015, and others). Nearly all is of liquid drops, whose works were divided by 0.78, the median ratio of the liquids' measured tensions to the calculated surface energies. On 46 pairs, changes were 0.73 J/m² off, against 0.84 for predicting none, but changes of substrate alone were no better than predicting none, and Fe, Co and Ni on silica came out about 1 J/m² too low. So the least change is supported only for a change of metal. A single contact angle, fitted to all pairs, does better, at 0.60. Pairs that reacted in the laboratory were left out, though some are allowed here, such as Ti on MgO. The angle was not scored, and the height and the barrier are unchecked. Three pairs that were found later, on Y₂O₃ and BaTiO₃, were missed by 0.4 to 0.6 J/m², and leave those figures nearly as they are. Only 16 of the listed crystals were compared, so the rest are unchecked, as are films of Sb, Bi and compounds.", "properties": {"work of adhesion": {"bar": "missed, with an error in a change of 0.73 J/m² where at most 0.45 was allowed, and 73% of signs right where 80% were needed", "least_change_taken_as_resolved": "0.8 J/m²"}}, "failed": {"a work of adhesion's change between two substrates": "an error in a change of 0.68 J/m², against a bar of 0.45 and 0.60 for predicting no change"}}, "work_of_adhesion_J_per_m2": 1.27, "work_to_part_J_per_m2": 1.27, "work_to_part_before_sides_relax_J_per_m2": 2.11, "work_to_part_by_PET_MAD_J_per_m2": 0.9, "contact_angle_degrees": 131, "metal_surface_energy_J_per_m2": 3.64, "ceramic_surface_energy_mean_of_both_faces_J_per_m2": 1.36, "first_layer_above_highest_ceramic_atom_angstrom": 2.24, "first_layer_to_nearest_ceramic_atom": {"Os–Ba": {"least_angstrom": 4.77, "mean_angstrom": 5.05}, "Os–O": {"least_angstrom": 2.12, "mean_angstrom": 3.0}, "Os–Zr": {"least_angstrom": 2.82, "mean_angstrom": 3.21}}, "in_the_top_angstrom_of_a_cell_of_the_bare_face": "2 O and 1 Zr", "area_angstrom2": 105.5, "film_principal_strains": [0.0109, -0.0491], "angle_as_laid_between_film_shortest_in_plane_bond_and_face_shortest_repeat_degrees": 10.3, "k_mesh": [3, 2, 1], "electron_barrier_with_HSE06_edges_eV": 2.05, "ceramic_HSE06_gap_on_its_mesh_eV": 4.71, "barrier_range_over_the_middle_atoms_eV": 0.61, "barrier_definition": "The bulk's HSE06 conduction edge, lined up on the electrostatic potential at the slab's middle atoms, less the slab's r²SCAN+rVV10 Fermi level. The range is the span of those atoms' line-ups. That span is between single sites of a thin, relaxed slab, and isn't the mean's error. In 173 test designs the innermost atoms alone moved the mean by at most about 0.25 eV.", "bulk_HSE06_and_r2SCAN_edges_seconds_on_16_CPUs": 10, "structure_relaxed_by_PET_MAD": {"cell_angstrom": [[4.193, 8.387, 0.0], [-8.387, 8.387, 0.0], [0.0, 0.0, 26.454]], "elements": ["Ba", "Ba", "Ba", "Ba", "Ba", "Ba", "O", "O", "O", "O", "O", "O", "Zr", "Zr", "Zr", "Zr", "Zr", "Zr", "O", "O", "O", "O", "O", "O", "O", "O", "O", "O", "O", "O", "Ba", "Ba", "Ba", "Ba", "Ba", "Ba", "O", "O", "O", "O", "O", "O", "Zr", "Zr", "Zr", "Zr", "Zr", "Zr", "O", "O", "O", "O", "O", "O", "O", "O", "O", "O", "O", "O", "Os", "Os", "Os", "Os", "Os", "Os", "Os", "Os", "Os", "Os", "Os", "Os", "Os", "Os", "Os", "Os", "Os", "Os", "Os", "Os", "Os", "Os", "Os", "Os", "Os", "Os", "Os", "Os", "Os", "Os", "Os", "Os", "Os", "Os", "Os", "Os", "Os", "Os", "Os", "Os", "Os", "Os", "Os", "Os", "Os", "Os", "Os", "Os", "Os", "Os", "Os", "Os", "Os", "Os", "Os", "Os", "Os", "Os", "Os", "Os", "Os", "Os", "Os", "Os", "Os", "Os", "Os", "Os"], "positions_angstrom": [[-0.001, 12.576, 5.616], [-4.195, 8.383, 5.616], [-4.195, 12.576, 5.616], [-4.195, 16.77, 5.616], [-0.001, 4.19, 5.616], [-0.001, 8.383, 5.616], [-2.095, 6.294, 5.5], [-2.095, 10.487, 5.5], [-6.288, 6.294, 5.5], [-6.288, 10.487, 5.5], [2.098, 6.294, 5.5], [-2.095, 2.1, 5.5], [-2.097, 6.29, 7.541], [-2.097, 10.483, 7.541], [-6.29, 6.29, 7.541], [-6.29, 10.483, 7.541], [2.097, 6.29, 7.541], [-2.097, 2.097, 7.541], [-4.193, 6.29, 7.541], [-4.193, 10.483, 7.541], [-4.193, 14.676, 7.541], [-0.0, 2.097, 7.541], [-0.0, 6.29, 7.541], [0.0, 10.483, 7.541], [-2.097, 4.193, 7.541], [-2.097, 8.387, 7.541], [-2.097, 12.58, 7.541], [-6.29, 8.387, 7.541], [2.097, 4.193, 7.541], [2.097, 8.387, 7.541], [-4.21, 4.21, 9.741], [-4.226, 8.393, 9.681], [-4.194, 12.582, 9.696], [0.037, -0.001, 9.676], [0.018, 4.185, 9.741], [-0.001, 8.385, 9.759], [-1.938, 6.297, 9.807], [-1.915, 10.37, 9.759], [-6.276, 6.307, 9.639], [-6.298, 10.482, 9.64], [1.924, 6.404, 9.756], [-2.253, 2.093, 9.805], [-2.129, 6.317, 11.855], [-2.145, 10.576, 11.79], [-6.294, 6.327, 11.684], [-6.289, 10.459, 11.688], [2.147, 6.21, 11.79], [-2.061, 2.07, 11.848], [-4.168, 6.335, 11.486], [-4.171, 10.433, 11.476], [-4.214, 14.74, 11.477], [-0.02, 2.06, 11.486], [-0.035, 6.139, 12.146], [0.047, 10.661, 12.158], [-2.082, 4.198, 12.12], [-1.799, 8.451, 12.087], [-2.096, 12.614, 11.45], [-6.295, 8.393, 11.442], [2.088, 4.17, 11.471], [1.812, 8.337, 12.083], [-2.709, 24.963, 14.281], [-4.423, 22.931, 14.277], [-1.771, 22.442, 14.55], [0.9, 21.955, 14.503], [-6.259, 20.973, 14.29], [-3.515, 20.481, 14.48], [-0.83, 20.006, 14.504], [1.817, 19.513, 14.551], [-5.173, 18.508, 14.496], [-2.552, 18.016, 14.513], [0.12, 17.536, 14.502], [-5.642, 25.39, 14.296], [-4.261, 16.047, 14.499], [-1.583, 15.561, 14.515], [-7.353, 23.441, 14.505], [-0.662, 13.109, 14.484], [-8.103, 19.032, 14.292], [-4.289, 24.462, 16.423], [-5.996, 22.482, 16.49], [-3.333, 22.013, 16.588], [-0.583, 21.506, 16.656], [-7.731, 20.504, 16.498], [-5.052, 20.042, 16.562], [-2.326, 19.542, 16.608], [0.365, 19.038, 16.633], [-6.79, 18.056, 16.489], [-4.039, 17.551, 16.645], [-1.331, 17.07, 16.647], [1.394, 16.575, 16.574], [-1.606, 24.002, 16.579], [-3.067, 15.092, 16.616], [-0.366, 14.589, 16.636], [2.116, 21.016, 16.632], [-5.256, 26.899, 16.535], [-2.818, 24.946, 18.798], [-4.545, 22.973, 18.798], [-1.832, 22.48, 18.798], [0.882, 21.987, 18.798], [-6.272, 21.0, 18.798], [-3.558, 20.507, 18.798], [-0.845, 20.013, 18.798], [1.868, 19.52, 18.798], [-5.285, 18.533, 18.798], [-2.572, 18.04, 18.798], [0.142, 17.547, 18.798], [-5.532, 25.44, 18.798], [-4.298, 16.067, 18.798], [-1.585, 15.573, 18.798], [-7.258, 23.466, 18.798], [-0.598, 13.107, 18.798], [-7.998, 19.027, 18.798], [-4.298, 24.453, 20.954], [-6.025, 22.48, 20.954], [-3.312, 21.987, 20.954], [-0.598, 21.493, 20.954], [-7.752, 20.507, 20.954], [-5.038, 20.013, 20.954], [-2.325, 19.52, 20.954], [0.388, 19.027, 20.954], [-6.765, 18.04, 20.954], [-4.052, 17.547, 20.954], [-1.338, 17.053, 20.954], [1.375, 16.56, 20.954], [-1.585, 23.96, 20.954], [-3.065, 15.08, 20.954], [-0.352, 14.587, 20.954], [2.115, 21.0, 20.954], [-5.285, 26.92, 20.954]]}, "structure_relaxed_by_DFT": {"cell_angstrom": [[4.193, 8.387, 0.0], [-8.387, 8.387, 0.0], [0.0, 0.0, 26.454]], "elements": ["Ba", "Ba", "Ba", "Ba", "Ba", "Ba", "O", "O", "O", "O", "O", "O", "Zr", "Zr", "Zr", "Zr", "Zr", "Zr", "O", "O", "O", "O", "O", "O", "O", "O", "O", "O", "O", "O", "Ba", "Ba", "Ba", "Ba", "Ba", "Ba", "O", "O", "O", "O", "O", "O", "Zr", "Zr", "Zr", "Zr", "Zr", "Zr", "O", "O", "O", "O", "O", "O", "O", "O", "O", "O", "O", "O", "Os", "Os", "Os", "Os", "Os", "Os", "Os", "Os", "Os", "Os", "Os", "Os", "Os", "Os", "Os", "Os", "Os", "Os", "Os", "Os", "Os", "Os", "Os", "Os", "Os", "Os", "Os", "Os", "Os", "Os", "Os", "Os", "Os", "Os", "Os", "Os", "Os", "Os", "Os", "Os", "Os", "Os", "Os", "Os", "Os", "Os", "Os", "Os", "Os", "Os", "Os", "Os", "Os", "Os", "Os", "Os", "Os", "Os", "Os", "Os", "Os", "Os", "Os", "Os", "Os", "Os", "Os", "Os"], "positions_angstrom": [[-0.001, 12.576, 5.616], [-4.195, 8.383, 5.616], [-4.195, 12.576, 5.616], [-4.195, 16.77, 5.616], [-0.001, 4.19, 5.616], [-0.001, 8.383, 5.616], [-2.095, 6.294, 5.5], [-2.095, 10.487, 5.5], [-6.288, 6.294, 5.5], [-6.288, 10.487, 5.5], [2.098, 6.294, 5.5], [-2.095, 2.1, 5.5], [-2.097, 6.29, 7.541], [-2.097, 10.483, 7.541], [-6.29, 6.29, 7.541], [-6.29, 10.483, 7.541], [2.097, 6.29, 7.541], [-2.097, 2.097, 7.541], [-4.193, 6.29, 7.541], [-4.193, 10.483, 7.541], [-4.193, 14.676, 7.541], [0.0, 2.097, 7.541], [0.0, 6.29, 7.541], [0.0, 10.483, 7.541], [-2.097, 4.193, 7.541], [-2.097, 8.387, 7.541], [-2.097, 12.58, 7.541], [-6.29, 8.387, 7.541], [2.097, 4.193, 7.541], [2.097, 8.387, 7.541], [-4.204, 4.196, 9.724], [-4.219, 8.404, 9.651], [-4.197, 12.583, 9.691], [0.025, -0.016, 9.65], [0.013, 4.193, 9.722], [0.001, 8.388, 9.766], [-1.9, 6.301, 9.809], [-1.906, 10.343, 9.752], [-6.312, 6.292, 9.612], [-6.265, 10.49, 9.613], [1.912, 6.424, 9.752], [-2.295, 2.087, 9.807], [-2.148, 6.331, 11.852], [-2.154, 10.596, 11.776], [-6.276, 6.338, 11.639], [-6.307, 10.437, 11.64], [2.153, 6.186, 11.78], [-2.04, 2.063, 11.851], [-4.166, 6.336, 11.413], [-4.17, 10.428, 11.494], [-4.215, 14.741, 11.499], [-0.026, 2.058, 11.402], [-0.056, 6.14, 12.203], [0.067, 10.668, 12.208], [-2.086, 4.2, 12.148], [-1.754, 8.459, 12.13], [-2.076, 12.615, 11.432], [-6.292, 8.388, 11.387], [2.069, 4.161, 11.454], [1.766, 8.325, 12.128], [-2.718, 24.962, 14.297], [-4.443, 22.94, 14.313], [-1.784, 22.451, 14.539], [0.889, 21.96, 14.511], [-6.268, 20.98, 14.303], [-3.514, 20.478, 14.484], [-0.847, 20.017, 14.51], [1.808, 19.517, 14.543], [-5.179, 18.517, 14.505], [-2.556, 18.03, 14.512], [0.11, 17.536, 14.496], [-5.633, 25.4, 14.302], [-4.267, 16.055, 14.498], [-1.602, 15.568, 14.514], [-7.364, 23.447, 14.508], [-0.656, 13.113, 14.487], [-8.097, 19.031, 14.319], [-4.294, 24.46, 16.464], [-6.01, 22.482, 16.527], [-3.321, 22.009, 16.594], [-0.603, 21.51, 16.637], [-7.742, 20.5, 16.521], [-5.054, 20.026, 16.57], [-2.334, 19.53, 16.596], [0.392, 19.034, 16.626], [-6.781, 18.053, 16.525], [-4.052, 17.552, 16.634], [-1.333, 17.063, 16.636], [1.384, 16.558, 16.569], [-1.605, 23.98, 16.584], [-3.063, 15.092, 16.612], [-0.358, 14.589, 16.619], [2.118, 21.002, 16.62], [-5.277, 26.907, 16.552], [-2.818, 24.937, 18.757], [-4.545, 22.963, 18.757], [-1.832, 22.47, 18.757], [0.882, 21.977, 18.757], [-6.272, 20.99, 18.757], [-3.558, 20.497, 18.757], [-0.845, 20.003, 18.757], [1.868, 19.51, 18.757], [-5.285, 18.523, 18.757], [-2.572, 18.03, 18.757], [0.142, 17.537, 18.757], [-5.532, 25.43, 18.757], [-4.298, 16.057, 18.757], [-1.585, 15.563, 18.757], [-7.258, 23.457, 18.757], [-0.598, 13.097, 18.757], [-7.998, 19.017, 18.757], [-4.298, 24.443, 20.913], [-6.025, 22.47, 20.913], [-3.312, 21.977, 20.913], [-0.598, 21.483, 20.913], [-7.752, 20.497, 20.913], [-5.038, 20.003, 20.913], [-2.325, 19.51, 20.913], [0.388, 19.017, 20.913], [-6.765, 18.03, 20.913], [-4.052, 17.537, 20.913], [-1.338, 17.043, 20.913], [1.375, 16.55, 20.913], [-1.585, 23.95, 20.913], [-3.065, 15.07, 20.913], [-0.352, 14.577, 20.913], [2.115, 20.99, 20.913], [-5.285, 26.91, 20.913]]}, "notes_on_the_results": {"warnings": ["The ceramic's highest atom, from which the height is taken, is one O that stands 0.49 Å higher than the top of the bare face. It needn't have risen alone."]}, "run_times": ["search of a film's placings with PET-MAD (128 atoms): 106 s on 16 vCPUs (AMD EPYC).", "r²SCAN+rVV10 relaxation of a slab, 5 runs (60 to 128 atoms): 36 to 389 s each on 16 vCPUs (AMD EPYC, Intel Xeon).", "r²SCAN+rVV10 levels of a slab (128 atoms): 67 s on 16 vCPUs (AMD EPYC)."]}